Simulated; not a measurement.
{"title": "Br₂ breaking the Si–Si chain bond of (*Si)(*SiH)₂SiBr, on Si(110), with one H on each top Si atom", "sort": "cleavage of a chain bond", "process": "chemical etching, by neutral molecules or atoms in a vacuum, with no ions, light or solvent", "equation": "(*Si)(*SiH)₂SiBr + Br₂(g) → (*Si)(*SiH)SiBr₂ + *SiHBr", "notation": "A star marks an atom that is bound to the rest of the solid, a dot a dangling bond, and (g) one molecule or atom in the gas.", "surface": "Si(110), with one H on each top Si atom. On the reacting Si atom, Br took the place of H.", "molecules": ["Br₂, bromine"], "series": [{"series": "A molecule breaks one of a surface atom's bonds (the proton's relay: none; the surface: Si(110), with one H on each top Si atom; the site: 1; the bond: to *SiH (a chain bond); the atom's end groups: Br; the atom's bonds to the solid: 3)", "what_changes": "the etchant", "here": "Br₂"}, {"series": "A molecule breaks one of a surface atom's bonds (the etchant: Br₂; the proton's relay: none; the surface: Si(110), with one H on each top Si atom; the site: 1; the atom's end groups: Br; the atom's bonds to the solid: 3; the kind of bond: one to the solid)", "what_changes": "the bond", "here": "to *SiH (a chain bond)"}, {"series": "A molecule breaks one of a surface atom's bonds (the etchant: Br₂; the proton's relay: none; the surface: Si(110), with one H on each top Si atom; the site: 1; the bond: to *SiH (a chain bond); the atom's bonds to the solid: 3)", "what_changes": "the atom's end groups", "here": "Br"}, {"series": "A molecule breaks one of a surface atom's bonds (the etchant: Br₂; the proton's relay: none; the atom's end groups: Br; the atom's bonds to the solid: 3; the kind of bond: one to the solid)", "what_changes": "the surface and its site, and where an atom has unlike bonds the one that breaks", "here": "Si(110), with one H on each top Si atom; site 1; (*Si)(*SiH)₂SiBr; bond to *SiH (a chain bond)"}, {"series": "A molecule breaks one of a surface atom's bonds (the etchant: Br₂; the proton's relay: none; the surface: Si(110), with one H on each top Si atom; the site: 1; the atom's end groups at first: Br; the kind of bond: one to the solid; the earlier steps' gas: HBr)", "what_changes": "the number of earlier steps on that atom, and where an atom has unlike bonds the one that breaks", "here": "0, (*Si)(*SiH)₂SiBr, bond to *SiH (a chain bond)"}, {"series": "A molecule breaks one of a surface atom's bonds (the etchant: X₂; the proton's relay: none; the surface: Si(110), with one H on each top Si atom; the site: 1; the bond: to *SiH (a chain bond); the atom's end groups: X; the atom's bonds to the solid: 3)", "what_changes": "the halogen X", "here": "Br"}], "method": {"slab": "The slab was cut from the bulk crystal, with 5 atomic layers and an H-capped back. The lowest layer and its H are held. For this record DFT relaxed all but the 24 held atoms of the slab's 84 (Si₆₀H₂₃Br), in a periodic cell of 11.53 by 10.87 Å at 90° (1.25 nm²) that is 27.5 Å high. The cell's sides and the held atoms' places were set beforehand, with our DFT code, another plane-wave PAW code.", "dft": "Plane-wave PAW DFT in VASP 6.6.1, with a cutoff of 500 eV, a 2×2 mesh of k-points shifted from Γ by 0.5 and 0.5 of a step, Gaussian smearing of 0.01 eV and a dipole correction. Each gas is one molecule in a box, at the same cutoff. The PAW datasets are VASP's Br_GW, H_GW and Si, whose projectors are applied in real space on slabs. Structures were converged on r²SCAN+rVV10's own forces, to 0.03 eV/Å unless a doubt says otherwise, by our optimiser, in which a learned potential only chooses the next point. Each energy is then a single point from a fresh start, with its total moment held at a whole number. Where a closed shell on a slab had orbitals that polarise easily, or a narrow gap, a start with opposed moments was tried too, and a triplet if that won, if the gap was narrow or, in r²SCAN+rVV10, if one atom had filled and empty levels close together. A molecule with a small gap was tried at other total moments. Other methods began from r²SCAN+rVV10's moments, and on a slab kept an open shell's total. The lowest state is given, and that search can miss a lower one. The values in HSE06-D3(BJ), rev-vdW-DF2 and RPBE are such single points on r²SCAN+rVV10's structures, and not those methods' own minima or saddles. RPBE has no dispersion term, so can put a state that dispersion binds, as it does a large adsorbed molecule, far too high. Short launches in RPBE start each run, seed its spins, and print the charges of r²SCAN+rVV10's orbitals, which they then hold still. Their energies and forces, of which VASP can warn, aren't used. HSE06's exact exchange is on VASP's coarser grid (PRECFOCK = Fast), which by an estimate puts about 1% of such cases off by 0.02 to 0.05 eV, or over 10% of a small value.", "search": "Paths were searched with the potential PET-MAD (PET-MAD-S 1.6, learned from r²SCAN without spin), with D3(BJ) added. From 2 choices of reacting atoms it relaxed 80 poses with the bonds half made, tried to climb from 2 of them to saddles, and drove the bonds from 26 other starts, and found 0 paths. One of the lowest paths was then tried in DFT. A path, or another reaction altogether, may exist. Beside those counts, a second search from 22 new starts, with another learned potential, offered DFT one further path. Paths that begin after some other reaction were refused. That was so for 24 of the first search's tries, so another reaction may come first. Products with no other broken bond were also sought from every side of the bond. In a further try DFT started again from 1 saddle of earlier searches, with the product at any like bond now counting. Of 1 start, none gave the step's new bonds with no other change, and 1 took the etchant to another atom or bond.", "zero_point_terms": "They are harmonic, from the vibrations of 12 atoms at and around the reacting bonds, with all the others held. DFT's are from central differences of 0.03 Å, which soften the turning of an X–H, so that a free H₂'s or HF's reads up to about 200i cm⁻¹. "}, "known_errors": ["Where 17 saddles from the same search were set against experiments, mostly for small molecules on silicon and metals, r²SCAN+rVV10's energy from the gas was off by 0.38 eV on average (70% of their mean size), and too low in 16. Against seven measured activation energies of eliminations from silanes, halodisilanes and germanes in the gas, r²SCAN+rVV10 with zero-point terms was off by 0.18 eV on average (8%), and missed our mark on the changes between like reactions (0.28 eV off, or about 100% of their mean size). On those molecules ωB97M-V (7%) and CCSD(T) (5%) met our marks. The highest step of one atom's removal didn't predict the measured activation energies of eight whole etches of Si and SiO₂, and missed our mark. Three of those, all by halogens or their atoms, had a stage for which no path to a stable product was found, and the other five were off by 0.8 eV on average (about 80%). These checks, and any counts of repeated searches, are from calculations in our DFT code, another code. The quickest 26 of 28 steps that were searched afresh in both codes had the same sort of outcome, though in one a search found only a part of the path. Their r²SCAN+rVV10 barriers and other energies differed by a mean 0.018 eV (under 2%), and by at most 0.05 eV but for two reaction energies (0.13 and 0.28 eV), whose searches probably found different products. The other 2 weren't compared.", "In a random 44 steps with a whole barrier, a harder search from another seed moved that by a mean 0.04 eV (3%), and lowered no highest saddle by over 0.05 eV, but in two it found only a barrier 0.3 or 0.5 eV (5 or 48%) higher. Of eight with a partial or stray path, it lowered one by 1.05 eV (75% of those barriers' mean). Of 11 with no barrier, it gave a saddle in one. ", "Energies are electronic ones, extrapolated to no smearing, with no zero-point, thermal or entropy terms and no spin–orbit coupling. They hold for this slab and coverage, and the slab's size wasn't varied for this case."], "doubts": ["In this step both of the molecule's halves form new bonds. A step in which one atom is taken and the rest escapes as a radical wasn't searched, and may be easier.", "Some of these results are doubtful; see the notes after them."], "reacting_bonds": {"mechanism_searched": "The reacting Si atom gains Br, and the Si atom from which it parts gains Br.", "where_the_product's_search_began": "directly", "bonds_to_form": ["Si49–Br85", "Si56–Br86"], "bonds_to_break": ["Br85–Br86", "Si49–Si56"]}, "outcome": "No path for this step was found, so the barrier is unknown. The search ended thus: “A fragment took another site first.” The product is the lowest that a separate search with the potential found, relaxed by DFT. That was the first search's, and a lower one was then found.", "values": [{"quantity": "barrier", "definition": "No path was found.", "eV": null}, {"quantity": "adsorption energy", "definition": "The energy of the adsorbed complex less that of the reactants apart. It's negative where the gas binds, before it reacts. Only places near the reacting sites were searched.", "eV": {"r²SCAN+rVV10": -0.33, "HSE06-D3(BJ)": -0.36, "rev-vdW-DF2": -0.38, "RPBE": 0.0}, "agreement": "The slab's 3 methods with dispersion agree on the sign, and span 0.05 eV, or 15% of r²SCAN+rVV10's value.", "zero_point_term_to_add_eV": {"r²SCAN+rVV10": 0.01}}, {"quantity": "reaction energy, with further reactions", "definition": "The energy of the surface after the step less that of the reactants apart. It's negative where the step releases energy. It isn't that of the equation as written, since other bonds have changed too (in the surface after the step, Si49–Br86 formed, and Si46–Si49 parted).", "eV": {"r²SCAN+rVV10": 0.35, "HSE06-D3(BJ)": 0.34, "rev-vdW-DF2": 0.31, "RPBE": 0.98}, "agreement": "The slab's 3 methods with dispersion agree on the sign, and span 0.04 eV, or 11% of r²SCAN+rVV10's value. RPBE, without dispersion, has the same sign as r²SCAN+rVV10.", "zero_point_term_to_add_eV": {"r²SCAN+rVV10": 0.02}}, {"quantity": "reaction energy to the lowest product found", "definition": "The same equation's energy, to the lowest product of a separate search over sites and conformers, which a learned potential proposed and DFT relaxed. No path to that product was calculated. This case's series take this value. Its route or site: directly. In it Si49 is bonded to Br84, Br85, Si58 and Si46; Si56 is bonded to H79, Br86, Si38 and Si53; Br85 is bonded to Si49; Br86 is bonded to Si56.", "eV": {"r²SCAN+rVV10": -0.65, "HSE06-D3(BJ)": -0.82, "rev-vdW-DF2": -0.59, "RPBE": 0.46}, "agreement": "The slab's 3 methods with dispersion agree on the sign, and span 0.23 eV, or 35% of r²SCAN+rVV10's value. RPBE, without dispersion, has the opposite sign to r²SCAN+rVV10."}], "states": {"about": "All of these are r²SCAN+rVV10's, unless a key names another method. An atom's number is its place in the cell, and a bonded neighbour is any atom within about 1.3 times the sum of the covalent radii, which at a saddle can be a mere contact. Energies count from the surface before the step, with any arriving gas far away. Stiff vibrations are the harmonic ones above 1300 cm⁻¹, of the atoms around the reacting bonds alone. A slab's gap and edges are those of the whole thin slab at its k-points, surface states and underside included, so they aren't the material's own. Those points omit Γ, so they can overstate even the slab's gap, and serve only to compare states. Where a molecule has no bound empty level, its LUMO is a state of its box. The dipole is the whole cell's, and is positive where its positive end is on top. Bader's charges are left out where their basins were doubtful, and on a slab with covalent bonds between like atoms, where their signs can mislead. Hirshfeld's are on another scale, and are usually several times smaller. ", "in_order": [{"state": "the surface before the step", "is": "a minimum", "lengths_Å": {"Si49–Si56": 2.34}, "stiff_vibrations_per_cm": [2152, 2154, 2156], "bonded_neighbours_Å": {"Si49": "Br84 2.26, Si58 2.34, Si56 2.34, Si46 2.35", "Si56": "H79 1.49, Si49 2.34, Si38 2.34, Si53 2.34"}, "hirshfeld_charges_e": {"Si49": 0.08, "Si56": 0.06}, "gap_eV": {"r²SCAN+rVV10": 2.08, "HSE06-D3(BJ)": 2.51}, "band_edges_from_the_vacuum_eV": {"r²SCAN+rVV10": {"highest_filled": -5.47, "lowest_empty": -3.39}, "HSE06-D3(BJ)": {"highest_filled": -5.71, "lowest_empty": -3.2}}, "dipole_e_Å": -0.12}, {"state": "the arriving gas", "is": "a molecule of Br₂", "lengths_Å": {"Br85–Br86": 2.29}, "bonded_neighbours_Å": {"Br85": "Br86 2.29", "Br86": "Br85 2.29"}, "hirshfeld_charges_e": {"Br85": 0.0, "Br86": 0.0}, "homo_lumo_gap_eV": {"r²SCAN+rVV10": 2.64, "HSE06-D3(BJ)": 3.7}}, {"state": "the adsorbed complex", "is": "a minimum off the path, the lowest that was found with the gas whole, which may lie at another site", "energy_eV": -0.33, "lengths_Å": {"Br85–Br86": 2.33, "Br85–Br84": 3.04, "Br85–Si49": 3.85}, "stiff_vibrations_per_cm": [2154, 2171, 2173], "bonded_neighbours_Å": {"Si49": "Br84 2.29, Si58 2.34, Si56 2.34, Si46 2.36", "Br84": "Si49 2.29", "Br85": "Br86 2.33", "Br86": "Br85 2.33"}, "hirshfeld_charges_e": {"Si49": 0.08, "Br84": -0.01, "Br85": 0.0, "Br86": -0.05}, "gap_eV": {"r²SCAN+rVV10": 1.59, "HSE06-D3(BJ)": 2.23}, "dipole_e_Å": -0.34}, {"state": "the surface after the step", "is": "a minimum", "energy_eV": 0.35, "lengths_Å": {"Si49–Br85": 2.22, "Si56–Br86": 2.45, "Br85–Br86": 3.48, "Si49–Si56": 3.96}, "stiff_vibrations_per_cm": [2115, 2168, 2180], "bonded_neighbours_Å": {"Si49": "Br84 2.19, Br85 2.22, Br86 2.35, Si58 2.33", "Si56": "H79 1.49, Si53 2.31, Si38 2.32, Br86 2.45", "Br85": "Si49 2.22", "Br86": "Si49 2.35, Si56 2.45"}, "hirshfeld_charges_e": {"Si49": 0.23, "Si56": 0.14, "Br85": -0.07, "Br86": 0.1}, "gap_eV": {"r²SCAN+rVV10": 1.3, "HSE06-D3(BJ)": 1.71}, "band_edges_from_the_vacuum_eV": {"r²SCAN+rVV10": {"highest_filled": -4.71, "lowest_empty": -3.41}, "HSE06-D3(BJ)": {"highest_filled": -4.92, "lowest_empty": -3.21}}, "dipole_e_Å": 0.2, "other_bonds_since_the_reactants": "Si49–Br86 formed, and Si46–Si49 parted"}]}, "structures": {"about": "Positions in Å of the reacting groups and the atoms that hold them, with the vacuum along +z. The minima and saddles are r²SCAN+rVV10's. The slab is periodic in its plane, so two bonded atoms may be printed a cell apart.", "the surface before the step": "Si38 3.84 6.81 12.94; Si46 5.76 2.71 12.98; Si49 5.76 4.15 14.84; Si53 1.92 4.09 14.87; Si56 3.83 5.46 14.85; Si58 7.70 5.46 14.85; H79 3.85 6.32 16.07; Br84 5.76 3.01 16.79", "the surface after the step": "Si38 3.87 6.86 12.89; Si46 5.78 2.98 13.22; Si49 6.63 4.78 16.66; Si53 1.89 3.96 14.85; Si56 3.25 5.83 14.88; Si58 7.96 5.61 14.94; H79 2.45 6.84 15.61; Br84 5.93 2.72 16.97; Br85 7.63 5.37 18.55; Br86 4.64 6.01 16.89"}, "notes_on_the_results": {"doubts": ["By the surface after the step, Si49–Br86 formed, and Si46–Si49 parted too. The equation doesn't show that, and the energies include it.", "In the surface after the step Br86 bridges Si49 and Si56, which the equation doesn't show."]}, "run_times": ["search for the step's paths with the learned potential PET-MAD and D3(BJ), 2 runs (86 atoms): 1,793 to 2,378 s each on 16 vCPUs (AMD EPYC).", "starts for a second search with the learned potential PET-MAD and D3(BJ), 2 runs (86 atoms): 216 to 263 s each on 8 vCPUs (AMD EPYC).", "searches for saddles and their ends with a learned potential, and not DFT, 2 runs (86 atoms): 148 to 302 s each on one shared H100.", "single points on a second search's paths with the learned potential PET-MAD and D3(BJ), 2 runs (86 atoms): 34 to 42 s each on 4 vCPUs (AMD EPYC).", "search for the lowest product with the learned potential PET-MAD and D3(BJ) (86 atoms): 270 s on 16 vCPUs (AMD EPYC).", "single points of a molecule or a capped cluster in HSE06-D3(BJ), ωB97M-V, r²SCAN+rVV10, in a triple-zeta basis, in PySCF, 5 runs (2 to 22 atoms): 13 to 321 s each on 8 vCPUs (AMD EPYC, Intel Xeon).", "CCSD(T) of a molecule or a capped cluster in a triple-zeta basis, with MP2 in a quadruple-zeta one, in PySCF, 2 runs (2 to 20 atoms): 15 to 354 s each on 8 vCPUs (AMD EPYC).", "CCSD(T) of a molecule or a capped cluster in a triple-zeta basis, with MP2 in a quadruple-zeta one, in PySCF, 3 runs (22 atoms): 1,709 to 2,024 s each on 16 vCPUs (Intel Xeon).", "search for open lines to the bond with the learned potential PET-MAD and D3(BJ) (86 atoms): 321 s on 16 vCPUs (AMD EPYC).", "search for an intact product with the learned potential PET-MAD and D3(BJ) (86 atoms): 325 s on 16 vCPUs (AMD EPYC)."]}